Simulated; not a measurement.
{"step": "C2H4* → CH2CH* + H*", "covered_by": "CH*, 8 in the cell, or 7.8 a nm²", "face": "Ir(111)", "about": "Part of a network of reactions for the thermal atomic layer deposition of Ir on itself. The slab was cut from the crystal at rev-vdW-DF2's lattice (a = 3.859 Å), and is 11.1 Å thick, with its lowest 67% of atoms held. In rev-vdW-DF2's tests of this slab with Cl, CO and an adatom, a finer k-mesh than the energies' moved an energy of adsorption by up to 0.02 eV (1.0%), a wider cell (where the site was the same) by 0.05 eV (2.3%), and more held layers by 0.06 eV (2.9%), where the percentages are of those energies' mean size.", "method": "Plane-wave PAW DFT in our DFT code. rev-vdW-DF2 made the structures and vibrations, from starts that learned potentials proposed, and r²SCAN+rVV10, optB88-vdW and RPBE are single points on those structures. optB88-vdW is close kin to rev-vdW-DF2, so their agreement shows little. RPBE has no dispersion, so it binds large fragments too weakly, to the slab and to each other. A star marks what is adsorbed. Energies are electronic, with no zero-point energy unless they say so. PET-MAD ran with D3 dispersion. The slab is Ir96, with its lowest 64 atoms held, in a cell of 1.03 nm² by 27.5 Å, with a dipole correction. Its k-mesh is 2×2 shifted for structures and 3×3 shifted for energies, which are extrapolated from a Gaussian smearing of 0.2 eV. Each energy had a search for lower electronic states. rev-vdW-DF2's also tested for a magnet, and the other methods have spin only where it found one. In a bond or a structure the slab's atoms are marked (s) and the layer's (l), and z is from the slab's highest atom under the layer alone. Atoms count as bonded within 1.22 times the sum of their covalent radii plus 0.1 Å, and hollows of different stacking aren't told apart. Wavenumbers are with the slab held still, so by the reduced mass the stretch of a bond to one of its atoms is too low, by up to about half where that atom is much the lighter. The layer is held still too, so the stretch of a heavy atom's bond to one of its light atoms can be several times too low. The layer's copies are spectators, and whatever the equation names is added to them. Every structure has that same count, which stay whole on the slab but are arranged anew, and its energy is taken against the layer alone, as its own search arranged it, which needn't be the lowest way. What is added can squeeze the spectators into the rest of a small cell, which can cost more than on a wide face at this coverage. Only a metal atom that is added, bare or in a complex, may bond to spectators, and not if one of its ligands is their like. Any other bond to one counts as another species, and so as another step. Whether such a layer would form, or last at a process's temperature, isn't tested here. Each reactant and product is at its lowest found, in a cell of its own with the whole layer.", "the_layer_alone_in_rev-vdW-DF2": {"copies_by_their_bonds": {"C to 3 Ir": 8}}, "search": "The learned potential PET-MAD began 18 scans and 40 guesses with the bonds half made, tried tops in 80 further arrangements of the spectators, and refined the lowest. DFT tried 3 of its lowest paths, and a lower one may exist. Moves between sites, of the spectators too, are taken to be faster than the step.", "known_errors": ["Against 15 barriers of small molecules on Ru, Rh, Ir and NiAl, derived from measurements (three are those of functionals that match molecular beams, one of them RPBE), the mean absolute error was 0.41 eV (46% of the mean size) in rev-vdW-DF2, 0.50 (55%) in r²SCAN+rVV10, 0.35 (39%) in optB88-vdW and 0.16 (18%) in RPBE. On average rev-vdW-DF2 put the 7 from the gas 0.56 eV (77%) too low, the 5 splittings on the surface 0.29 eV (31%) too low and the 3 recombinations 0.28 eV (22%) too high. In rev-vdW-DF2, 29 differences between them of over 0.2 eV (0.87 on average) were 58% off, and 86% had the right sign. So rev-vdW-DF2 missed our pass mark (0.2 eV and 25%, with differences under 50% off and 85% right in sign). RPBE met it. Trends between faces are barely tested. No measured case had a halogen, a precursor or a large ligand, or was on Mo or a silicide.", "That check is of clean faces. Among spectators only two values were checked, water's binding among O on Ru and CO's barrier to burning among O on Rh (with 0.44 of a layer, against the measured 0.5), and the mean absolute error was 0.18 eV (20% of the mean size) in rev-vdW-DF2, 0.33 (37%) in r²SCAN+rVV10, 0.18 (21%) in optB88-vdW and 0.27 (30%) in RPBE. These are too few for a pass.", "A lower arrangement may exist. A fragment that is no step's reactant has seldom had such a start.", "Of 161 random states and tops on covered faces, a search twice as long from another seed found one lower by over 0.1 eV for 29 (18%), by 1.12 eV at most, and only a higher one for 25. It found one for 1 of the 2 that had none.", "In 14 random cases with no spin in the narrower cells, VASP's r²SCAN+rVV10 gave the saddles' heights over their two ends within 0.008 eV of this program's on average (1.0% of their mean size), and 0.04 eV at worst."], "outcome": "The top is a saddle that was converged on DFT's forces, with a negative curvature along its mode. DFT relaxations from its two sides gave the structures before and after it. Those could stop at 0.05 eV/Å, so either may be a shelf and no true minimum.", "top_above_the_reactants_eV": {"covered": {"rev-vdW-DF2": 0.52, "r²SCAN+rVV10": 0.46, "optB88-vdW": 0.64, "RPBE": 0.59, "range": "0.18 eV, 33% of their mean size (0.18 eV without RPBE)"}, "clean": {"rev-vdW-DF2": 0.28, "r²SCAN+rVV10": 0.2, "optB88-vdW": 0.4, "RPBE": 0.39}}, "top_above_the_free_molecule_eV": {"covered": {"rev-vdW-DF2": -0.49, "r²SCAN+rVV10": -0.75, "optB88-vdW": -0.28, "RPBE": 0.65, "range": "1.40 eV, 258% of their mean size (0.47 eV without RPBE)", "signs": "differ, but only by RPBE's"}, "clean": {"rev-vdW-DF2": -1.11, "r²SCAN+rVV10": -1.4, "optB88-vdW": -0.95, "RPBE": -0.21}}, "top_above_the_products_eV": {"covered": {"rev-vdW-DF2": 0.49, "r²SCAN+rVV10": 0.5, "optB88-vdW": 0.56, "RPBE": 0.54, "range": "0.07 eV, 13% of their mean size (0.07 eV without RPBE)"}, "clean": {"rev-vdW-DF2": 0.45, "r²SCAN+rVV10": 0.45, "optB88-vdW": 0.48, "RPBE": 0.45}}, "reaction_energy_eV": {"covered": {"rev-vdW-DF2": 0.02, "r²SCAN+rVV10": -0.04, "optB88-vdW": 0.08, "RPBE": 0.05, "range": "0.12 eV, of values near zero (0.12 eV without RPBE)", "signs": "differ"}, "clean": {"rev-vdW-DF2": -0.17, "r²SCAN+rVV10": -0.25, "optB88-vdW": -0.08, "RPBE": -0.06}}, "rise_of_the_top_from_the_clean_face_eV": {"rev-vdW-DF2": 0.62, "r²SCAN+rVV10": 0.64, "optB88-vdW": 0.67, "RPBE": 0.86, "range": "0.24 eV, 34% of their mean size (0.05 eV without RPBE)", "signs": "agree"}, "rates": {"about": "By transition-state theory, at kT/h over the highest in free energy of the top and the two sides, with no tunnelling, diffusion or count of equivalent paths. Where two fragments meet, a constant is per site, and is to be multiplied by both coverages. The adsorbate's atoms vibrate harmonically on a rigid slab, with imaginary modes and those under 50 cm⁻¹ raised to that, which understates the entropy of what is loosely bound. They leave out the layer's own vibrations and the entropy of its arrangements.", "°C": [200, 300, 400], "forward": {"rev-vdW-DF2_zero_point_change_to_the_top_eV": -0.13, "rev-vdW-DF2_prefactor_over_the_top_at_300_°C_per_s": "4.5e+12", "log10_rate_constant_per_s": {"rev-vdW-DF2": [8.5, 9.2, 9.8], "r²SCAN+rVV10": [9.1, 9.8, 10.2], "optB88-vdW": [7.2, 8.2, 8.9], "RPBE": [7.7, 8.6, 9.2], "range": [1.9, 1.6, 1.3], "range_without_RPBE": [1.9, 1.6, 1.3]}}, "backward": {"rev-vdW-DF2_zero_point_change_to_the_top_eV": -0.02, "rev-vdW-DF2_prefactor_over_the_top_at_300_°C_per_s": "8.4e+12", "log10_rate_constant_per_s": {"rev-vdW-DF2": [7.8, 8.7, 9.4], "r²SCAN+rVV10": [7.7, 8.7, 9.3], "optB88-vdW": [7.2, 8.2, 8.9], "RPBE": [7.3, 8.3, 9.0], "range": [0.6, 0.5, 0.5], "range_without_RPBE": [0.6, 0.5, 0.5]}}, "from_the_gas": {"about": "Of an ideal gas that is trapped at every collision, and then either leaves or takes this step, on 15 sites a nm². It assumes a free way to where the path begins, which may be a ready hole in the layer, so the real chance may be orders of magnitude lower.", "collisions_per_site_and_s_at_10_Pa": [15000.0, 14000.0, 13000.0], "log10_chance_per_collision_if_the_way_in_is_free": {"rev-vdW-DF2": [0.0, -0.2, -0.5], "r²SCAN+rVV10": [0.0, 0.0, 0.0], "optB88-vdW": [-1.0, -1.5, -1.9], "RPBE": [-10.9, -9.7, -8.9], "range": [10.9, 9.7, 8.9], "range_without_RPBE": [1.0, 1.5, 1.9]}}}, "in_rev-vdW-DF2": {"apart": {"C2H4*": "C to 1 Ir (×2)", "CH2CH*": "C to 2 Ir; C to 1 Ir", "H*": "H to 1 Ir"}, "along_the_path": {"before": {"eV_against_the_top_on_the_structures_mesh": -0.44, "parting_C1–H2_Å": 1.1, "bonded": "C to 1 Ir (×2)"}, "top": {"eV_against_the_top_on_the_structures_mesh": 0.0, "parting_C1–H2_Å": 1.53, "bonded": "C to 2 Ir; H to 1 Ir; C to 1 Ir"}, "after": {"eV_against_the_top_on_the_structures_mesh": -0.17, "parting_C1–H2_Å": 2.12, "bonded": "C to 2 Ir; H to 1 Ir; C to 1 Ir"}}, "at_the_top": {"bonds_to_the_slab_Å": {"C1–Ir(s)": [2.1, 2.18], "H2–Ir(s)": [1.64], "C4–Ir(s)": [2.12]}, "own_bonds_Å": {"C1–H3": 1.1, "C1–C4": 1.49, "C4–H5": 1.1, "C4–H6": 1.1}, "bader_charge_e": -0.21, "bader_charges_e": {"C1": -0.18, "H2": 0.0, "H3": 0.04, "C4": -0.1, "H5": 0.01, "H6": 0.01}, "work_function_eV": {"the_layer_alone": 4.19, "with_it": 3.92}, "wavenumbers_cm-1": "669i 250 264 368 506 596 622 736 939 978 1042 1048 1139 1382 2000 2932 2943 2998", "to_the_nearest_spectators_Å": ["H6–C(l) 2.77", "H5–C(l) 2.90", "C1–C(l) 2.97"], "structure_Å": "C1 0.00 0.00 1.58; H2 -0.36 -1.48 1.54; H3 0.70 -0.24 2.40; C4 -1.27 0.72 1.85; H5 -2.05 0.13 2.37; H6 -1.12 1.69 2.35; Ir(s) 0.94 0.93 -0.04; Ir(s) -0.40 -1.33 -0.09; Ir(s) -1.74 0.97 -0.21; C(l) -1.80 4.10 1.17; C(l) -4.56 -0.59 1.12; C(l) 2.39 1.70 1.14"}}, "doubts": ["The barrier to getting through the layer from the gas has no estimate here, and may be what limits this step.", "Some of these results are doubtful; see the notes after them."], "notes_on_the_results": {"doubts": ["In rev-vdW-DF2 1 of 4 starts of CH2CH* on the clean face didn't stay as they were. The lowest of those became CH2C* + H*, 0.38 eV below the given state, which may be short-lived."]}, "run_times": ["a search for a fragment's layers with the learned potential PET-MAD (136 atoms): 1,180 s on 16 vCPUs (AMD EPYC).", "anneals by molecular dynamics, and relaxations with a learned potential, and not DFT (112 atoms): 98 s on one shared H100.", "relaxations with a learned potential, and not DFT (112 atoms): 1 s on one shared H100.", "rev-vdW-DF2 relaxation of a slab in our DFT code, 4 runs (112 atoms): 75 to 135 s each on 16 vCPUs (AMD EPYC).", "rev-vdW-DF2 single point on a slab in our DFT code, with a search for lower electronic states, 3 runs (112 to 118 atoms): 88 to 711 s each on 16 vCPUs (AMD EPYC, Intel Xeon).", "a search for a fragment's poses with the learned potential PET-MAD (102 atoms): 135 s on 16 vCPUs (AMD EPYC).", "a search for a step's saddles with the learned potential PET-MAD, 2 runs (102 to 118 atoms): 878 to 1,289 s each on 16 vCPUs (AMD EPYC).", "a search for a fragment's poses among spectators with the learned potential PET-MAD (118 atoms): 461 s on 16 vCPUs (Intel Xeon).", "rev-vdW-DF2 search for a saddle and its ends in our DFT code, with the learned potential PET-MAD choosing the steps (118 atoms): 2,292 s on 16 vCPUs (Intel Xeon).", "r²SCAN+rVV10 single point on a slab in our DFT code, with a search for lower electronic states, 2 runs (112 to 118 atoms): 234 to 760 s each on 16 vCPUs (AMD EPYC, Intel Xeon).", "optB88-vdW single point on a slab in our DFT code, with a search for lower electronic states, 2 runs (112 to 118 atoms): 85 to 92 s each on 16 vCPUs (AMD EPYC).", "RPBE single point on a slab in our DFT code, with a search for lower electronic states, 2 runs (112 to 118 atoms): 56 to 78 s each on 16 vCPUs (AMD EPYC).", "rev-vdW-DF2 force constants of an adsorbate by finite differences in our DFT code (118 atoms): 926 s on 16 vCPUs (AMD EPYC)."]}